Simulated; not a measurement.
{"formula": "Pa6P2Te3S", "space_group": "C2/m", "property": "optical response and colour of a metal", "method": {"name": "r²SCAN+rVV10", "program": "dft", "known_error": "In our tests on 21 metals, its reflectance near 633 nm missed the measured one by 4 percentage points in the median, but by 19 to 28 in copper, TiN and AuAl₂, and in an earlier test by 38 in VN."}, "notes": ["The spectrum is that of independent particles, without local fields or spin–orbit coupling. The free electrons' damping isn't calculated, but taken as 0.1 eV. The transitions between bands are smeared by 0.1 eV, and their lifetimes, which would smooth peaks and dips, are left out.", "A reflectance is a flat surface's at normal incidence, and the colour is that of its mirror reflection in daylight. They and ε are means over polarisations. The film is free-standing and has that mean ε, and the sunlight is AM1.5G. The sphere is far smaller than the wavelength, and a value for a range is a mean over photon energy. The dip is the lowest clear local minimum from 390 to 750 nm, and its place is only rough.", "Correlation, which makes the electrons of a narrow f band heavier, is left out, so the real plasma energies are probably lower. r²SCAN+rVV10 misplaces the f levels of Pa, so the transitions from or to them are unreliable.", "The lowest plasmon is taken as the first energy at which ε₁ rises through zero with an ε₂ under 2, or under 5 if that zero is sharp. The strongest peak of energy loss can lie far higher. Over 8 eV ε₁ often grazes zero, so the plasmon can be many eV wide, and another zero could have counted. Its energy hasn't been tested against measurement.", "The remaining notes are on the crystal's structure and ground state.", "Few compounds of Pa have been made, so a missing competing phase is likelier than usual.", "DFT can miss strong correlation in the 5f bands of protactinium, so the real states at the Fermi level may be quite different."], "structure": {"cell": {"a": 7.01, "b": 12.153, "c": 7.373, "beta": 108.51}, "sites": [["Pa", "4i", 0.236, 0, 0.2028], ["Pa", "8j", 0.233, 0.3339, 0.2015], ["P", "4g", 0, 0.1662, 0], ["Te", "2c", 0, 0, 0.5], ["Te", "4h", 0, 0.332, 0.5], ["S", "2b", 0, 0.5, 0]], "relaxed_in": "r²SCAN+rVV10", "starting_structure": "a calculated one from the Alexandria database"}, "values": {"unscreened_plasma_energy_of_free_electrons_eV": 2.78, "least_unscreened_plasma_energy_over_polarisations_eV": 2.16, "polarisation_of_plasmon_and_onset": "in the direction in which the crystal conducts best", "lowest_plasmon_eV": 17.17, "interband_onset_eV": null, "reflectance_percent": {"450 nm": 36, "550 nm": 32, "633 nm": 37, "650 nm": 38}, "permittivity_at_633_nm": {"ε1": 2.5, "ε2": 9.5}, "dip_in_reflectance": {"wavelength_nm": 520, "reflectance_percent": 29}, "interband_ε2": {"0.5 eV": 70, "0.75 eV": 39, "1 eV": 20, "1.25 eV": 16, "1.5 eV": 14, "2 eV": 9.3, "3 eV": 7.8, "5 eV": 9.5}, "colour_CIELAB": {"L*": 65, "a*": 8, "b*": -2, "C*": 8}, "sunlight_absorbed_by_an_opaque_piece_percent": 52, "daylight_through_a_10_nm_film_percent": 47, "width_of_hyperbolic_range_eV": 0.0, "absorption_of_a_small_sphere_in_water_um2_per_um3": {"400 to 700 nm": 14, "700 to 1350 nm": 9.5}, "mean_interband_ε2_from_800_to_2500_nm": 29}, "ground_state": {"method": "r²SCAN+rVV10", "program": "dft", "energy_above_hull_meV_per_atom": 28, "magnetic_order": "none"}, "notes_on_the_results": {"notes": ["The free electrons' plasma energy is 2.78 eV (3.1 along a, 3.0 along b and 2.2 perpendicular to the ab plane). The plasmon is given for light polarised in the direction in which the crystal conducts best. That polarisation's ε₁ first rises through zero at 1.65 eV, but with an ε₂ of 9.4 that is too damped to count as a plasmon. The lowest zero that is sharp, or has little loss, is the plasmon at 17.17 eV.", "Up to 8 eV, the mean ε₂ of the transitions between bands has local peaks of 11 at 2.7 eV and 14 at 3.8 eV. For light polarised in the direction in which the crystal conducts best, the ε₂ of the transitions between bands is already over 1 at 0.3 eV, the lowest energy that is looked at, so no onset is given. A clear window, in which it stays under 1 just above the plasmon, is looked for only where the plasmon lies under 5 eV.", "At 633 nm, depending on the polarisation, the reflectance runs from 34 to 43%, a contrast of 9 points.", "Between 0.5 and 5 eV, a small sphere of it in water absorbs with its most prominent peak at 2.24 eV, where its cross-section for each volume is 19 μm² per μm³ and ε is −0.67 + 6.0i for the polarisation that absorbs most. By 5 eV that cross-section has risen further, to 43. The sphere's plasmon needs ε₁ near −3.5 and a small ε₂.", "From 5.52 eV to 6.39 eV, ε₁ is negative for one polarisation and positive for another, and that is the widest of several such stretches. But to count as hyperbolic it has to be larger in size than ε₂ in both, and no such range is 0.05 eV wide. Within that stretch it comes nearest at 5.92 eV, where ε is −1.5 + 10i nearly perpendicular to the ab plane and 1.3 + 9.2i at 5° from a."]}, "run_times": {"this_property": ["r²SCAN+rVV10 single point with independent-particle optics (12 atoms, 200 k-points, 100-point k-mesh for the optics, 229 bands, k·p interpolation between the k-points): 74 s on 16 vCPUs (Intel Xeon)."]}}